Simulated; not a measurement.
{"solid": "Zr2Al3", "about": "A crystal that was calculated as a possible film or rival in conductors' atomic layer deposition. It may be unstable, or no solid at these temperatures. It was relaxed from a database's structure, with no shaking. No other forms were searched, so this needn't be the lowest or the usual one.", "method": "Plane-wave PAW DFT, with no Hubbard U or spin–orbit coupling. rev-vdW-DF2 made the structures, and the other functionals are single points on those. Each energy had a search for lower electronic states, and is extrapolated to no smearing. optB88-vdW is close kin to rev-vdW-DF2, so their agreement shows little, and RPBE has no dispersion, which leaves layered and molecular crystals strained or unbound. Every functional's thermal terms come from rev-vdW-DF2's harmonic phonons (by phonopy), at a fixed volume, with no electronic, magnetic or configurational entropy. Melting, sublimation and other changes of phase are ignored.", "lab_check": "Against 26 measured enthalpies of formation of silicides and aluminides, the mean absolute error was 0.032 eV an atom (5.9% of the mean size) in rev-vdW-DF2, 0.046 (8.6%) in r²SCAN+rVV10, 0.049 (9.1%) in optB88-vdW and 0.026 (4.8%) in RPBE. In rev-vdW-DF2, 226 differences between them of over 0.1 eV an atom (0.29 on average) were 15% off, and 100% had the right sign. So rev-vdW-DF2 met our pass mark (0.07 eV an atom and 15%, with differences under 50% off and 85% right in sign). Other solids weren't checked.", "formation_in_eV_an_atom": {"from": "solid Zr and solid Al", "static_energy": {"rev-vdW-DF2": -0.526, "r²SCAN+rVV10": -0.583, "optB88-vdW": -0.527, "RPBE": -0.518}, "agreement_on_that": "The methods agree on the sign, and range over 0.06 eV an atom, or 12% of their mean.", "enthalpy_at_298_K": {"rev-vdW-DF2": -0.522, "r²SCAN+rVV10": -0.58, "optB88-vdW": -0.524, "RPBE": -0.515}, "free_energy_at_200_°C": {"rev-vdW-DF2": -0.495, "r²SCAN+rVV10": -0.553, "optB88-vdW": -0.497, "RPBE": -0.487}, "free_energy_at_300_°C": {"rev-vdW-DF2": -0.489, "r²SCAN+rVV10": -0.547, "optB88-vdW": -0.491, "RPBE": -0.481}, "free_energy_at_400_°C": {"rev-vdW-DF2": -0.483, "r²SCAN+rVV10": -0.54, "optB88-vdW": -0.485, "RPBE": -0.475}}, "in_rev-vdW-DF2": {"space_group": "Fdd2 (43)", "volume_in_Å³_an_atom": 18.59, "shortest_distances_in_Å": {"Al–Al": 2.658, "Al–Zr": 2.863}, "structure": {"cell": {"a_Å": 7.491, "b_Å": 5.549, "c_Å": 8.449, "alpha": 60.577, "beta": 40.177, "gamma": 79.246}, "fractional_positions": "Zr 0.1247 0.8645 0.2699; Zr 0.8645 0.1247 0.7409; Zr 0.5091 0.9801 0.3855; Zr 0.9801 0.5091 0.1253; Al 0.1289 0.1289 0.8711; Al 0.3789 0.3789 0.1211; Al 0.5501 0.4568 0.6795; Al 0.4568 0.5501 0.3136; Al 0.9364 0.5705 0.7932; Al 0.5705 0.9364 0.6999"}, "phonons": {"atoms_in_the_supercell": 30, "highest_in_cm⁻¹_with_no_LO–TO_splitting": 376, "zero_point_energy_in_eV_an_atom": 0.041, "entropy_at_298_K_in_J/K_a_mole_of_formula_units": 134.9}}, "run_times": ["rev-vdW-DF2 relaxation of a crystal (10 atoms): 39 s on 16 vCPUs (AMD EPYC).", "rev-vdW-DF2 single point, with a search for lower electronic states (10 atoms): 135 s on 16 vCPUs (Intel Xeon).", "r²SCAN+rVV10 single point, with a search for lower electronic states (10 atoms): 64 s on 16 vCPUs (AMD EPYC).", "optB88-vdW single point, with a search for lower electronic states (10 atoms): 46 s on 16 vCPUs (AMD EPYC).", "RPBE single point, with a search for lower electronic states (10 atoms): 56 s on 16 vCPUs (Intel Xeon).", "rev-vdW-DF2 forces for phonopy's finite displacements, in the DFT code (30 atoms): 72 s on 16 vCPUs (AMD EPYC)."]}